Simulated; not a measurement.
{"series": "Quadrupole couplings: single H atoms in oxygen vacancies in amorphous In–Ga–Zn oxides in which Zn is 1/6 of the cations", "what_changes": "how much of the rest is Ga, in place of In, and the rate of cooling where the members' names differ in it", "about": "These values are gathered from the members' own records, and the series may have further members that aren't given here. A pair of members is compared in the methods that have both. The methods disagree on it if two put it in opposite orders, each by more than any stated margin, and it's otherwise too close to tell if one is within that margin. Signs are counted likewise. A percentage is null where the mean size is within the margin. Agreement between methods doesn't show that they're right.", "quantities": [{"quantity": "the mean over a film of the size of ²H's C_Q at an H on metal at charge +1, in MHz", "methods_and_checks": ["Plane-wave PAW DFT in VASP 6.6.1, with the potentials In_d, Ga_d_GW, Zn, O and H, at 450 eV, in a periodic amorphous cell of about 72 metal atoms, made self-consistent at the one k-point (¼, ¼, ¼). Each run begins with a rough one in PBEsol, which in a charged cell gives a BRMIX warning, as it starts from neutral atoms. Every run is a single point at a structure that r²SCAN relaxed in our DFT code, in a cell that a learned potential had quenched. A defect's structure is a minimum from a search about one site. It needn't be the lowest there, nor its charge the stable one. The cell has one defect for about 100 O, and a uniform background cancels any charge. Its O are matched to the perfect film's by the least movement, which also names any vacant site, and a distance from the defect is from the nearest of that site and its H. r²SCAN and LAK are meta-GGAs, and HSE06 is a screened hybrid. A quadrupole coupling, as NMR sees it, is C_Q = eQV_zz/h, where V_zz is the largest principal value in size of the electric field gradient at the nucleus, with the atoms at rest and no spin. η is that tensor's asymmetry, from 0 to 1, and near 1 the sign of C_Q means little. Q is 2.85783 for ²H, −25.58 for ¹⁷O, 772 for ¹¹⁵In, 107 for ⁷¹Ga and 122 for ⁶⁷Zn, in mb (Pyykkö, Mol. Phys. 116, 1328, 2018), the last good to 8%. The cores are frozen, so their polarisation is left out. The atoms described are any H, any hydroxyl's O, the nearest metal to any H on metal and, where electrons are trapped, the nearby metal or pair of metals whose spheres gain most s electrons in r²SCAN. Beside an H, those must also match the metals that hold the electrons in our DFT code. If that leaves no O or no metal, the most changed one is added, which is that within 4 Å whose 1s level the defect moves most, up or down. In, Ga and Zn count as bonded to O within 2.65, 2.35 and 2.5 Å, and to H within 2.45, 2.2 and 2.25, and H to O within 1.3. Against PySCF's r²SCAN with all electrons in 11 small molecules, the gradients at In, Ga and Zn were on average 10 to 12% too small with the usual potentials, and 2 to 4% with semicore ones, which free the next s and p shells. With either they were about 4% too small at O, and 3% too large at H. In four cells of amorphous InGaZnO₄, semicore potentials raised In's by 10%, Ga's by 9% and Zn's by 4%. No value here is corrected for that. In five defects' cells with the usual potentials, a cutoff of 600 eV or four k-points moved an element's in r²SCAN by under 1% on average. No larger cell was tried, and no second code has repeated a film. Against seven measured couplings of Zn, Ga and O in crystalline oxides and hydroxides, r²SCAN's median miss was 20%, which misses our bar of 15%, LAK's 20% and HSE06's 18%. r²SCAN's were 20 to 26% too small at three Ga, 43% at the one Zn, and up to 17% too large at three O. With semicore potentials, which we tried afterwards, its median miss was 18%. We found none at In or H, or in a film. Sites with no such form, which can be most of them, give no value. Two sites that lead to one form count once, and a quantity is over those that have it in all its methods. The methods share their atoms, so they can agree on a difference that is only the sample's scatter."], "members": [{"member": "In:Ga:Zn = 5:0:1, cooled at 30 K/ps", "note": "Over 21 values, with a standard error of about 0.003. In 3, the form leaves a lasting rearrangement of the film. In 1, the form lies over another that a wider search found at its site.", "r²SCAN": 0.046, "LAK": 0.048, "HSE06": 0.048}, {"member": "In:Ga:Zn = 4:1:1, cooled at 10 K/ps", "note": "Over 21 values, with a standard error of about 0.004. In 1, the form lies over another that a wider search found at its site. In 1, the form leaves a lasting rearrangement of the film.", "r²SCAN": 0.043, "LAK": 0.044, "HSE06": 0.044}, {"member": "In:Ga:Zn = 3:2:1, cooled at 10 K/ps", "note": "Over 25 values, with a standard error of about 0.004. In 5, the form leaves a lasting rearrangement of the film. In 2, the form lies over another that a wider search found at its site.", "r²SCAN": 0.055, "LAK": 0.057, "HSE06": 0.056}, {"member": "In:Ga:Zn = 2:3:1, cooled at 10 K/ps", "note": "Over 24 values, with a standard error of about 0.004. In 8, the form leaves a lasting rearrangement of the film.", "r²SCAN": 0.065, "LAK": 0.068, "HSE06": 0.067}, {"member": "In:Ga:Zn = 1:4:1, cooled at 10 K/ps", "note": "Over 24 values, with a standard error of about 0.003. In 1, the form leaves a lasting rearrangement of the film.", "r²SCAN": 0.073, "LAK": 0.075, "HSE06": 0.075}, {"member": "In:Ga:Zn = 0:5:1, cooled at 10 K/ps", "note": "Over 24 values, with a standard error of about 0.003. In 7, the form leaves a lasting rearrangement of the film.", "r²SCAN": 0.081, "LAK": 0.084, "HSE06": 0.082}], "agreement": {"margin": 0.006, "all methods": {"on_each_member's_sign": {"agree": 6, "disagree": 0}, "on_each_pair's_order": {"agree": 14, "disagree": 0, "too_close_to_tell": 1}}, "LAK against r²SCAN": {"on_each_member's_sign": {"agree": 6, "disagree": 0}, "on_each_pair's_order": {"agree": 14, "disagree": 0, "too_close_to_tell": 1}, "mean_difference": 0.00217, "mean_absolute_difference_as_percent_of_the_mean_size": 3.6, "mean_absolute_difference_in_changes_between_members_as_percent_of_their_mean_size": 4.6}, "HSE06 against r²SCAN": {"on_each_member's_sign": {"agree": 6, "disagree": 0}, "on_each_pair's_order": {"agree": 14, "disagree": 0, "too_close_to_tell": 1}, "mean_difference": 0.0015, "mean_absolute_difference_as_percent_of_the_mean_size": 2.5, "mean_absolute_difference_in_changes_between_members_as_percent_of_their_mean_size": 3.2}}}, {"quantity": "the mean over a film of the size of ²H's C_Q at an H on metal at charge −1 (with two electrons trapped on metals), in MHz", "methods_and_checks": ["Plane-wave PAW DFT in VASP 6.6.1, with the potentials In_d, Ga_d_GW, Zn, O and H, at 450 eV, in a periodic amorphous cell of about 72 metal atoms, made self-consistent at the one k-point (¼, ¼, ¼). Each run begins with a rough one in PBEsol, which in a charged cell gives a BRMIX warning, as it starts from neutral atoms. Every run is a single point at a structure that r²SCAN relaxed in our DFT code, in a cell that a learned potential had quenched. A defect's structure is a minimum from a search about one site. It needn't be the lowest there, nor its charge the stable one. The cell has one defect for about 100 O, and a uniform background cancels any charge. Its O are matched to the perfect film's by the least movement, which also names any vacant site, and a distance from the defect is from the nearest of that site and its H. r²SCAN and LAK are meta-GGAs, and HSE06 is a screened hybrid. A quadrupole coupling, as NMR sees it, is C_Q = eQV_zz/h, where V_zz is the largest principal value in size of the electric field gradient at the nucleus, with the atoms at rest and no spin. η is that tensor's asymmetry, from 0 to 1, and near 1 the sign of C_Q means little. Q is 2.85783 for ²H, −25.58 for ¹⁷O, 772 for ¹¹⁵In, 107 for ⁷¹Ga and 122 for ⁶⁷Zn, in mb (Pyykkö, Mol. Phys. 116, 1328, 2018), the last good to 8%. The cores are frozen, so their polarisation is left out. The atoms described are any H, any hydroxyl's O, the nearest metal to any H on metal and, where electrons are trapped, the nearby metal or pair of metals whose spheres gain most s electrons in r²SCAN. Beside an H, those must also match the metals that hold the electrons in our DFT code. If that leaves no O or no metal, the most changed one is added, which is that within 4 Å whose 1s level the defect moves most, up or down. In, Ga and Zn count as bonded to O within 2.65, 2.35 and 2.5 Å, and to H within 2.45, 2.2 and 2.25, and H to O within 1.3. Against PySCF's r²SCAN with all electrons in 11 small molecules, the gradients at In, Ga and Zn were on average 10 to 12% too small with the usual potentials, and 2 to 4% with semicore ones, which free the next s and p shells. With either they were about 4% too small at O, and 3% too large at H. In four cells of amorphous InGaZnO₄, semicore potentials raised In's by 10%, Ga's by 9% and Zn's by 4%. No value here is corrected for that. In five defects' cells with the usual potentials, a cutoff of 600 eV or four k-points moved an element's in r²SCAN by under 1% on average. No larger cell was tried, and no second code has repeated a film. Against seven measured couplings of Zn, Ga and O in crystalline oxides and hydroxides, r²SCAN's median miss was 20%, which misses our bar of 15%, LAK's 20% and HSE06's 18%. r²SCAN's were 20 to 26% too small at three Ga, 43% at the one Zn, and up to 17% too large at three O. With semicore potentials, which we tried afterwards, its median miss was 18%. We found none at In or H, or in a film. Sites with no such form, which can be most of them, give no value. Two sites that lead to one form count once, and a quantity is over those that have it in all its methods. The methods share their atoms, so they can agree on a difference that is only the sample's scatter."], "members": [{"member": "In:Ga:Zn = 5:0:1, cooled at 30 K/ps", "note": "Over 13 values, with a standard error of about 0.005. In 10, the form is shallow in r²SCAN, and may ionise in a larger cell. In 3, the form lies over another that a wider search found at its site. In 13, the form is of a sort that in HSE06 is almost never as stable as charge +1, except in Ga-rich films with no In. In 4, the form relaxes to another structure in HSE06.", "r²SCAN": 0.052, "LAK": 0.054, "HSE06": 0.053}, {"member": "In:Ga:Zn = 4:1:1, cooled at 10 K/ps", "note": "Over 23 values, with a standard error of about 0.004. In 16, the form is shallow in r²SCAN, and may ionise in a larger cell. In 23, the form is of a sort that in HSE06 is almost never as stable as charge +1, except in Ga-rich films with no In. In 2, the form relaxes to another structure in HSE06. In 13, the form lies over another that a wider search found at its site. In 6, the form leaves a lasting rearrangement of the film.", "r²SCAN": 0.059, "LAK": 0.062, "HSE06": 0.061}, {"member": "In:Ga:Zn = 3:2:1, cooled at 10 K/ps", "note": "Over 32 values, with a standard error of about 0.003. In 22, the form is shallow in r²SCAN, and may ionise in a larger cell. In 14, the form lies over another that a wider search found at its site. In 32, the form is of a sort that in HSE06 is almost never as stable as charge +1, except in Ga-rich films with no In. In 9, the form leaves a lasting rearrangement of the film.", "r²SCAN": 0.064, "LAK": 0.066, "HSE06": 0.066}, {"member": "In:Ga:Zn = 2:3:1, cooled at 10 K/ps", "note": "Over 30 values, with a standard error of about 0.004. In 14, the form is shallow in r²SCAN, and may ionise in a larger cell. In 14, the form lies over another that a wider search found at its site. In 30, the form is of a sort that in HSE06 is almost never as stable as charge +1, except in Ga-rich films with no In. In 5, the form leaves a lasting rearrangement of the film. In 1, the form relaxes to another structure in HSE06.", "r²SCAN": 0.066, "LAK": 0.069, "HSE06": 0.068}, {"member": "In:Ga:Zn = 1:4:1, cooled at 10 K/ps", "note": "Over 26 values, with a standard error of about 0.004. In 13, the form lies over another that a wider search found at its site. In 26, the form is of a sort that in HSE06 is almost never as stable as charge +1, except in Ga-rich films with no In. In 4, the form leaves a lasting rearrangement of the film. In 6, the form is shallow in r²SCAN, and may ionise in a larger cell.", "r²SCAN": 0.071, "LAK": 0.073, "HSE06": 0.072}, {"member": "In:Ga:Zn = 0:5:1, cooled at 10 K/ps", "note": "Over 27 values, with a standard error of about 0.004. In 27, the form is of a sort that in HSE06 is almost never as stable as charge +1, except in Ga-rich films with no In. In 9, the form lies over another that a wider search found at its site. In 2, the form leaves a lasting rearrangement of the film.", "r²SCAN": 0.076, "LAK": 0.079, "HSE06": 0.077}], "agreement": {"margin": 0.007, "all methods": {"on_each_member's_sign": {"agree": 6, "disagree": 0}, "on_each_pair's_order": {"agree": 8, "disagree": 0, "too_close_to_tell": 7}}, "LAK against r²SCAN": {"on_each_member's_sign": {"agree": 6, "disagree": 0}, "on_each_pair's_order": {"agree": 8, "disagree": 0, "too_close_to_tell": 7}, "mean_difference": 0.0025, "mean_absolute_difference_as_percent_of_the_mean_size": 3.9, "mean_absolute_difference_in_changes_between_members_as_percent_of_their_mean_size": 5.7}, "HSE06 against r²SCAN": {"on_each_member's_sign": {"agree": 6, "disagree": 0}, "on_each_pair's_order": {"agree": 8, "disagree": 0, "too_close_to_tell": 7}, "mean_difference": 0.0015, "mean_absolute_difference_as_percent_of_the_mean_size": 2.3, "mean_absolute_difference_in_changes_between_members_as_percent_of_their_mean_size": 5.7}}}, {"quantity": "the mean over a film of the size of ¹¹⁵In's C_Q at a metal with a share of the trapped electrons at charge −1 (with two electrons trapped on metals), in MHz", "methods_and_checks": ["Plane-wave PAW DFT in VASP 6.6.1, with the potentials In_d, Ga_d_GW, Zn, O and H, at 450 eV, in a periodic amorphous cell of about 72 metal atoms, made self-consistent at the one k-point (¼, ¼, ¼). Each run begins with a rough one in PBEsol, which in a charged cell gives a BRMIX warning, as it starts from neutral atoms. Every run is a single point at a structure that r²SCAN relaxed in our DFT code, in a cell that a learned potential had quenched. A defect's structure is a minimum from a search about one site. It needn't be the lowest there, nor its charge the stable one. The cell has one defect for about 100 O, and a uniform background cancels any charge. Its O are matched to the perfect film's by the least movement, which also names any vacant site, and a distance from the defect is from the nearest of that site and its H. r²SCAN and LAK are meta-GGAs, and HSE06 is a screened hybrid. A quadrupole coupling, as NMR sees it, is C_Q = eQV_zz/h, where V_zz is the largest principal value in size of the electric field gradient at the nucleus, with the atoms at rest and no spin. η is that tensor's asymmetry, from 0 to 1, and near 1 the sign of C_Q means little. Q is 2.85783 for ²H, −25.58 for ¹⁷O, 772 for ¹¹⁵In, 107 for ⁷¹Ga and 122 for ⁶⁷Zn, in mb (Pyykkö, Mol. Phys. 116, 1328, 2018), the last good to 8%. The cores are frozen, so their polarisation is left out. The atoms described are any H, any hydroxyl's O, the nearest metal to any H on metal and, where electrons are trapped, the nearby metal or pair of metals whose spheres gain most s electrons in r²SCAN. Beside an H, those must also match the metals that hold the electrons in our DFT code. If that leaves no O or no metal, the most changed one is added, which is that within 4 Å whose 1s level the defect moves most, up or down. In, Ga and Zn count as bonded to O within 2.65, 2.35 and 2.5 Å, and to H within 2.45, 2.2 and 2.25, and H to O within 1.3. Against PySCF's r²SCAN with all electrons in 11 small molecules, the gradients at In, Ga and Zn were on average 10 to 12% too small with the usual potentials, and 2 to 4% with semicore ones, which free the next s and p shells. With either they were about 4% too small at O, and 3% too large at H. In four cells of amorphous InGaZnO₄, semicore potentials raised In's by 10%, Ga's by 9% and Zn's by 4%. No value here is corrected for that. In five defects' cells with the usual potentials, a cutoff of 600 eV or four k-points moved an element's in r²SCAN by under 1% on average. No larger cell was tried, and no second code has repeated a film. Against seven measured couplings of Zn, Ga and O in crystalline oxides and hydroxides, r²SCAN's median miss was 20%, which misses our bar of 15%, LAK's 20% and HSE06's 18%. r²SCAN's were 20 to 26% too small at three Ga, 43% at the one Zn, and up to 17% too large at three O. With semicore potentials, which we tried afterwards, its median miss was 18%. We found none at In or H, or in a film. Sites with no such form, which can be most of them, give no value. Two sites that lead to one form count once, and a quantity is over those that have it in all its methods. The methods share their atoms, so they can agree on a difference that is only the sample's scatter."], "members": [{"member": "In:Ga:Zn = 5:0:1, cooled at 30 K/ps", "note": "Over 21 values, with a standard error of about 15. In 15, the form is shallow in r²SCAN, and may ionise in a larger cell. In 4, the form lies over another that a wider search found at its site. In 21, the form is of a sort that in HSE06 is almost never as stable as charge +1, except in Ga-rich films with no In. In 6, the form relaxes to another structure in HSE06.", "r²SCAN": 243.0, "LAK": 253.0, "HSE06": 259.0}, {"member": "In:Ga:Zn = 4:1:1, cooled at 10 K/ps", "note": "Over 33 values, with a standard error of about 12. In 24, the form is shallow in r²SCAN, and may ionise in a larger cell. In 33, the form is of a sort that in HSE06 is almost never as stable as charge +1, except in Ga-rich films with no In. In 3, the form relaxes to another structure in HSE06. In 19, the form lies over another that a wider search found at its site. In 9, the form leaves a lasting rearrangement of the film.", "r²SCAN": 239.0, "LAK": 247.0, "HSE06": 254.0}, {"member": "In:Ga:Zn = 3:2:1, cooled at 10 K/ps", "note": "Over 39 values, with a standard error of about 13. In 28, the form is shallow in r²SCAN, and may ionise in a larger cell. In 18, the form lies over another that a wider search found at its site. In 39, the form is of a sort that in HSE06 is almost never as stable as charge +1, except in Ga-rich films with no In. In 10, the form leaves a lasting rearrangement of the film.", "r²SCAN": 249.0, "LAK": 257.0, "HSE06": 265.0}, {"member": "In:Ga:Zn = 2:3:1, cooled at 10 K/ps", "note": "Over 26 values, with a standard error of about 15. In 13, the form is shallow in r²SCAN, and may ionise in a larger cell. In 11, the form lies over another that a wider search found at its site. In 26, the form is of a sort that in HSE06 is almost never as stable as charge +1, except in Ga-rich films with no In. In 6, the form leaves a lasting rearrangement of the film. In 1, the form relaxes to another structure in HSE06.", "r²SCAN": 248.0, "LAK": 257.0, "HSE06": 264.0}, {"member": "In:Ga:Zn = 1:4:1, cooled at 10 K/ps", "note": "Over 11 values, with a standard error of about 37. In 6, the form lies over another that a wider search found at its site. In 11, the form is of a sort that in HSE06 is almost never as stable as charge +1, except in Ga-rich films with no In. In 1, the form leaves a lasting rearrangement of the film. In 2, the form is shallow in r²SCAN, and may ionise in a larger cell.", "r²SCAN": 262.0, "LAK": 270.0, "HSE06": 277.0}], "agreement": {"margin": 52.0, "all methods": {"on_each_member's_sign": {"agree": 5, "disagree": 0}, "on_each_pair's_order": {"agree": 0, "disagree": 0, "too_close_to_tell": 10}}, "LAK against r²SCAN": {"on_each_member's_sign": {"agree": 5, "disagree": 0}, "on_each_pair's_order": {"agree": 0, "disagree": 0, "too_close_to_tell": 10}, "mean_difference": 8.6, "mean_absolute_difference_as_percent_of_the_mean_size": 3.5, "mean_absolute_difference_in_changes_between_members_as_percent_of_their_mean_size": null}, "HSE06 against r²SCAN": {"on_each_member's_sign": {"agree": 5, "disagree": 0}, "on_each_pair's_order": {"agree": 0, "disagree": 0, "too_close_to_tell": 10}, "mean_difference": 15.6, "mean_absolute_difference_as_percent_of_the_mean_size": 6.3, "mean_absolute_difference_in_changes_between_members_as_percent_of_their_mean_size": null}}}, {"quantity": "the mean over a film of the size of ¹¹⁵In's C_Q at the nearest metal to an H on metal at charge +1, in MHz", "methods_and_checks": ["Plane-wave PAW DFT in VASP 6.6.1, with the potentials In_d, Ga_d_GW, Zn, O and H, at 450 eV, in a periodic amorphous cell of about 72 metal atoms, made self-consistent at the one k-point (¼, ¼, ¼). Each run begins with a rough one in PBEsol, which in a charged cell gives a BRMIX warning, as it starts from neutral atoms. Every run is a single point at a structure that r²SCAN relaxed in our DFT code, in a cell that a learned potential had quenched. A defect's structure is a minimum from a search about one site. It needn't be the lowest there, nor its charge the stable one. The cell has one defect for about 100 O, and a uniform background cancels any charge. Its O are matched to the perfect film's by the least movement, which also names any vacant site, and a distance from the defect is from the nearest of that site and its H. r²SCAN and LAK are meta-GGAs, and HSE06 is a screened hybrid. A quadrupole coupling, as NMR sees it, is C_Q = eQV_zz/h, where V_zz is the largest principal value in size of the electric field gradient at the nucleus, with the atoms at rest and no spin. η is that tensor's asymmetry, from 0 to 1, and near 1 the sign of C_Q means little. Q is 2.85783 for ²H, −25.58 for ¹⁷O, 772 for ¹¹⁵In, 107 for ⁷¹Ga and 122 for ⁶⁷Zn, in mb (Pyykkö, Mol. Phys. 116, 1328, 2018), the last good to 8%. The cores are frozen, so their polarisation is left out. The atoms described are any H, any hydroxyl's O, the nearest metal to any H on metal and, where electrons are trapped, the nearby metal or pair of metals whose spheres gain most s electrons in r²SCAN. Beside an H, those must also match the metals that hold the electrons in our DFT code. If that leaves no O or no metal, the most changed one is added, which is that within 4 Å whose 1s level the defect moves most, up or down. In, Ga and Zn count as bonded to O within 2.65, 2.35 and 2.5 Å, and to H within 2.45, 2.2 and 2.25, and H to O within 1.3. Against PySCF's r²SCAN with all electrons in 11 small molecules, the gradients at In, Ga and Zn were on average 10 to 12% too small with the usual potentials, and 2 to 4% with semicore ones, which free the next s and p shells. With either they were about 4% too small at O, and 3% too large at H. In four cells of amorphous InGaZnO₄, semicore potentials raised In's by 10%, Ga's by 9% and Zn's by 4%. No value here is corrected for that. In five defects' cells with the usual potentials, a cutoff of 600 eV or four k-points moved an element's in r²SCAN by under 1% on average. No larger cell was tried, and no second code has repeated a film. Against seven measured couplings of Zn, Ga and O in crystalline oxides and hydroxides, r²SCAN's median miss was 20%, which misses our bar of 15%, LAK's 20% and HSE06's 18%. r²SCAN's were 20 to 26% too small at three Ga, 43% at the one Zn, and up to 17% too large at three O. With semicore potentials, which we tried afterwards, its median miss was 18%. We found none at In or H, or in a film. Sites with no such form, which can be most of them, give no value. Two sites that lead to one form count once, and a quantity is over those that have it in all its methods. The methods share their atoms, so they can agree on a difference that is only the sample's scatter."], "members": [{"member": "In:Ga:Zn = 5:0:1, cooled at 30 K/ps", "note": "Over 14 values, with a standard error of about 21. In 1, the form leaves a lasting rearrangement of the film. In 1, the form lies over another that a wider search found at its site.", "r²SCAN": 208.0, "LAK": 206.0, "HSE06": 218.0}, {"member": "In:Ga:Zn = 4:1:1, cooled at 10 K/ps", "note": "Over 14 values, with a standard error of about 26. In 1, the form leaves a lasting rearrangement of the film.", "r²SCAN": 224.0, "LAK": 222.0, "HSE06": 235.0}, {"member": "In:Ga:Zn = 3:2:1, cooled at 10 K/ps", "note": "Over 10 values, with a standard error of about 31. In 1, the form leaves a lasting rearrangement of the film.", "r²SCAN": 213.0, "LAK": 212.0, "HSE06": 224.0}], "agreement": {"margin": 44.0, "all methods": {"on_each_member's_sign": {"agree": 3, "disagree": 0}, "on_each_pair's_order": {"agree": 0, "disagree": 0, "too_close_to_tell": 3}}, "LAK against r²SCAN": {"on_each_member's_sign": {"agree": 3, "disagree": 0}, "on_each_pair's_order": {"agree": 0, "disagree": 0, "too_close_to_tell": 3}, "mean_difference": -1.67, "mean_absolute_difference_as_percent_of_the_mean_size": 0.8, "mean_absolute_difference_in_changes_between_members_as_percent_of_their_mean_size": null}, "HSE06 against r²SCAN": {"on_each_member's_sign": {"agree": 3, "disagree": 0}, "on_each_pair's_order": {"agree": 0, "disagree": 0, "too_close_to_tell": 3}, "mean_difference": 10.7, "mean_absolute_difference_as_percent_of_the_mean_size": 5.0, "mean_absolute_difference_in_changes_between_members_as_percent_of_their_mean_size": null}}}, {"quantity": "the mean over a film of the size of ¹¹⁵In's C_Q at the nearest metal to an H on metal at charge −1 (with two electrons trapped on metals), in MHz", "methods_and_checks": ["Plane-wave PAW DFT in VASP 6.6.1, with the potentials In_d, Ga_d_GW, Zn, O and H, at 450 eV, in a periodic amorphous cell of about 72 metal atoms, made self-consistent at the one k-point (¼, ¼, ¼). Each run begins with a rough one in PBEsol, which in a charged cell gives a BRMIX warning, as it starts from neutral atoms. Every run is a single point at a structure that r²SCAN relaxed in our DFT code, in a cell that a learned potential had quenched. A defect's structure is a minimum from a search about one site. It needn't be the lowest there, nor its charge the stable one. The cell has one defect for about 100 O, and a uniform background cancels any charge. Its O are matched to the perfect film's by the least movement, which also names any vacant site, and a distance from the defect is from the nearest of that site and its H. r²SCAN and LAK are meta-GGAs, and HSE06 is a screened hybrid. A quadrupole coupling, as NMR sees it, is C_Q = eQV_zz/h, where V_zz is the largest principal value in size of the electric field gradient at the nucleus, with the atoms at rest and no spin. η is that tensor's asymmetry, from 0 to 1, and near 1 the sign of C_Q means little. Q is 2.85783 for ²H, −25.58 for ¹⁷O, 772 for ¹¹⁵In, 107 for ⁷¹Ga and 122 for ⁶⁷Zn, in mb (Pyykkö, Mol. Phys. 116, 1328, 2018), the last good to 8%. The cores are frozen, so their polarisation is left out. The atoms described are any H, any hydroxyl's O, the nearest metal to any H on metal and, where electrons are trapped, the nearby metal or pair of metals whose spheres gain most s electrons in r²SCAN. Beside an H, those must also match the metals that hold the electrons in our DFT code. If that leaves no O or no metal, the most changed one is added, which is that within 4 Å whose 1s level the defect moves most, up or down. In, Ga and Zn count as bonded to O within 2.65, 2.35 and 2.5 Å, and to H within 2.45, 2.2 and 2.25, and H to O within 1.3. Against PySCF's r²SCAN with all electrons in 11 small molecules, the gradients at In, Ga and Zn were on average 10 to 12% too small with the usual potentials, and 2 to 4% with semicore ones, which free the next s and p shells. With either they were about 4% too small at O, and 3% too large at H. In four cells of amorphous InGaZnO₄, semicore potentials raised In's by 10%, Ga's by 9% and Zn's by 4%. No value here is corrected for that. In five defects' cells with the usual potentials, a cutoff of 600 eV or four k-points moved an element's in r²SCAN by under 1% on average. No larger cell was tried, and no second code has repeated a film. Against seven measured couplings of Zn, Ga and O in crystalline oxides and hydroxides, r²SCAN's median miss was 20%, which misses our bar of 15%, LAK's 20% and HSE06's 18%. r²SCAN's were 20 to 26% too small at three Ga, 43% at the one Zn, and up to 17% too large at three O. With semicore potentials, which we tried afterwards, its median miss was 18%. We found none at In or H, or in a film. Sites with no such form, which can be most of them, give no value. Two sites that lead to one form count once, and a quantity is over those that have it in all its methods. The methods share their atoms, so they can agree on a difference that is only the sample's scatter."], "members": [{"member": "In:Ga:Zn = 5:0:1, cooled at 30 K/ps", "note": "Over 11 values, with a standard error of about 31. In 8, the form is shallow in r²SCAN, and may ionise in a larger cell. In 2, the form lies over another that a wider search found at its site. In 11, the form is of a sort that in HSE06 is almost never as stable as charge +1, except in Ga-rich films with no In. In 3, the form relaxes to another structure in HSE06.", "r²SCAN": 296.0, "LAK": 294.0, "HSE06": 311.0}, {"member": "In:Ga:Zn = 4:1:1, cooled at 10 K/ps", "note": "Over 13 values, with a standard error of about 32. In 9, the form is shallow in r²SCAN, and may ionise in a larger cell. In 8, the form lies over another that a wider search found at its site. In 13, the form is of a sort that in HSE06 is almost never as stable as charge +1, except in Ga-rich films with no In. In 5, the form leaves a lasting rearrangement of the film. In 1, the form relaxes to another structure in HSE06.", "r²SCAN": 271.0, "LAK": 269.0, "HSE06": 284.0}, {"member": "In:Ga:Zn = 3:2:1, cooled at 10 K/ps", "note": "Over 12 values, with a standard error of about 45. In 8, the form is shallow in r²SCAN, and may ionise in a larger cell. In 5, the form lies over another that a wider search found at its site. In 12, the form is of a sort that in HSE06 is almost never as stable as charge +1, except in Ga-rich films with no In. In 4, the form leaves a lasting rearrangement of the film.", "r²SCAN": 269.0, "LAK": 265.0, "HSE06": 281.0}, {"member": "In:Ga:Zn = 2:3:1, cooled at 10 K/ps", "note": "Over 5 values, with a standard error of about 42. In 5, the form is of a sort that in HSE06 is almost never as stable as charge +1, except in Ga-rich films with no In. In 1, the form lies over another that a wider search found at its site.", "r²SCAN": 329.0, "LAK": 326.0, "HSE06": 345.0}], "agreement": {"margin": 63.0, "all methods": {"on_each_member's_sign": {"agree": 4, "disagree": 0}, "on_each_pair's_order": {"agree": 0, "disagree": 0, "too_close_to_tell": 6}}, "LAK against r²SCAN": {"on_each_member's_sign": {"agree": 4, "disagree": 0}, "on_each_pair's_order": {"agree": 0, "disagree": 0, "too_close_to_tell": 6}, "mean_difference": -2.75, "mean_absolute_difference_as_percent_of_the_mean_size": 0.9, "mean_absolute_difference_in_changes_between_members_as_percent_of_their_mean_size": null}, "HSE06 against r²SCAN": {"on_each_member's_sign": {"agree": 4, "disagree": 0}, "on_each_pair's_order": {"agree": 0, "disagree": 0, "too_close_to_tell": 6}, "mean_difference": 14.0, "mean_absolute_difference_as_percent_of_the_mean_size": 4.8, "mean_absolute_difference_in_changes_between_members_as_percent_of_their_mean_size": null}}}, {"quantity": "the mean over a film of the size of ¹⁷O's C_Q at the most changed O within 4 Å at charge +1, in MHz", "methods_and_checks": ["Plane-wave PAW DFT in VASP 6.6.1, with the potentials In_d, Ga_d_GW, Zn, O and H, at 450 eV, in a periodic amorphous cell of about 72 metal atoms, made self-consistent at the one k-point (¼, ¼, ¼). Each run begins with a rough one in PBEsol, which in a charged cell gives a BRMIX warning, as it starts from neutral atoms. Every run is a single point at a structure that r²SCAN relaxed in our DFT code, in a cell that a learned potential had quenched. A defect's structure is a minimum from a search about one site. It needn't be the lowest there, nor its charge the stable one. The cell has one defect for about 100 O, and a uniform background cancels any charge. Its O are matched to the perfect film's by the least movement, which also names any vacant site, and a distance from the defect is from the nearest of that site and its H. r²SCAN and LAK are meta-GGAs, and HSE06 is a screened hybrid. A quadrupole coupling, as NMR sees it, is C_Q = eQV_zz/h, where V_zz is the largest principal value in size of the electric field gradient at the nucleus, with the atoms at rest and no spin. η is that tensor's asymmetry, from 0 to 1, and near 1 the sign of C_Q means little. Q is 2.85783 for ²H, −25.58 for ¹⁷O, 772 for ¹¹⁵In, 107 for ⁷¹Ga and 122 for ⁶⁷Zn, in mb (Pyykkö, Mol. Phys. 116, 1328, 2018), the last good to 8%. The cores are frozen, so their polarisation is left out. The atoms described are any H, any hydroxyl's O, the nearest metal to any H on metal and, where electrons are trapped, the nearby metal or pair of metals whose spheres gain most s electrons in r²SCAN. Beside an H, those must also match the metals that hold the electrons in our DFT code. If that leaves no O or no metal, the most changed one is added, which is that within 4 Å whose 1s level the defect moves most, up or down. In, Ga and Zn count as bonded to O within 2.65, 2.35 and 2.5 Å, and to H within 2.45, 2.2 and 2.25, and H to O within 1.3. Against PySCF's r²SCAN with all electrons in 11 small molecules, the gradients at In, Ga and Zn were on average 10 to 12% too small with the usual potentials, and 2 to 4% with semicore ones, which free the next s and p shells. With either they were about 4% too small at O, and 3% too large at H. In four cells of amorphous InGaZnO₄, semicore potentials raised In's by 10%, Ga's by 9% and Zn's by 4%. No value here is corrected for that. In five defects' cells with the usual potentials, a cutoff of 600 eV or four k-points moved an element's in r²SCAN by under 1% on average. No larger cell was tried, and no second code has repeated a film. Against seven measured couplings of Zn, Ga and O in crystalline oxides and hydroxides, r²SCAN's median miss was 20%, which misses our bar of 15%, LAK's 20% and HSE06's 18%. r²SCAN's were 20 to 26% too small at three Ga, 43% at the one Zn, and up to 17% too large at three O. With semicore potentials, which we tried afterwards, its median miss was 18%. We found none at In or H, or in a film. Sites with no such form, which can be most of them, give no value. Two sites that lead to one form count once, and a quantity is over those that have it in all its methods. The methods share their atoms, so they can agree on a difference that is only the sample's scatter."], "members": [{"member": "In:Ga:Zn = 5:0:1, cooled at 30 K/ps", "note": "Over 21 values, with a standard error of about 0.30. In 3, the form leaves a lasting rearrangement of the film. In 1, the form lies over another that a wider search found at its site.", "r²SCAN": 2.9, "LAK": 2.7, "HSE06": 3.06}, {"member": "In:Ga:Zn = 4:1:1, cooled at 10 K/ps", "note": "Over 21 values, with a standard error of about 0.32. In 1, the form lies over another that a wider search found at its site. In 1, the form leaves a lasting rearrangement of the film.", "r²SCAN": 3.47, "LAK": 3.25, "HSE06": 3.64}, {"member": "In:Ga:Zn = 3:2:1, cooled at 10 K/ps", "note": "Over 25 values, with a standard error of about 0.28. In 5, the form leaves a lasting rearrangement of the film. In 2, the form lies over another that a wider search found at its site.", "r²SCAN": 3.5, "LAK": 3.3, "HSE06": 3.63}, {"member": "In:Ga:Zn = 2:3:1, cooled at 10 K/ps", "note": "Over 24 values, with a standard error of about 0.30. In 8, the form leaves a lasting rearrangement of the film.", "r²SCAN": 4.35, "LAK": 4.1, "HSE06": 4.51}, {"member": "In:Ga:Zn = 1:4:1, cooled at 10 K/ps", "note": "Over 24 values, with a standard error of about 0.24. In 1, the form leaves a lasting rearrangement of the film.", "r²SCAN": 4.87, "LAK": 4.58, "HSE06": 5.03}, {"member": "In:Ga:Zn = 0:5:1, cooled at 10 K/ps", "note": "Over 24 values, with a standard error of about 0.19. In 7, the form leaves a lasting rearrangement of the film.", "r²SCAN": 5.08, "LAK": 4.77, "HSE06": 5.24}], "agreement": {"margin": 0.46, "all methods": {"on_each_member's_sign": {"agree": 6, "disagree": 0}, "on_each_pair's_order": {"agree": 13, "disagree": 0, "too_close_to_tell": 2}}, "LAK against r²SCAN": {"on_each_member's_sign": {"agree": 6, "disagree": 0}, "on_each_pair's_order": {"agree": 13, "disagree": 0, "too_close_to_tell": 2}, "mean_difference": -0.245, "mean_absolute_difference_as_percent_of_the_mean_size": 6.1, "mean_absolute_difference_in_changes_between_members_as_percent_of_their_mean_size": 5.3}, "HSE06 against r²SCAN": {"on_each_member's_sign": {"agree": 6, "disagree": 0}, "on_each_pair's_order": {"agree": 13, "disagree": 0, "too_close_to_tell": 2}, "mean_difference": 0.157, "mean_absolute_difference_as_percent_of_the_mean_size": 3.9, "mean_absolute_difference_in_changes_between_members_as_percent_of_their_mean_size": 1.3}}}, {"quantity": "the mean over a film of the size of ¹⁷O's C_Q at the most changed O within 4 Å at charge −1 (with two electrons trapped on metals), in MHz", "methods_and_checks": ["Plane-wave PAW DFT in VASP 6.6.1, with the potentials In_d, Ga_d_GW, Zn, O and H, at 450 eV, in a periodic amorphous cell of about 72 metal atoms, made self-consistent at the one k-point (¼, ¼, ¼). Each run begins with a rough one in PBEsol, which in a charged cell gives a BRMIX warning, as it starts from neutral atoms. Every run is a single point at a structure that r²SCAN relaxed in our DFT code, in a cell that a learned potential had quenched. A defect's structure is a minimum from a search about one site. It needn't be the lowest there, nor its charge the stable one. The cell has one defect for about 100 O, and a uniform background cancels any charge. Its O are matched to the perfect film's by the least movement, which also names any vacant site, and a distance from the defect is from the nearest of that site and its H. r²SCAN and LAK are meta-GGAs, and HSE06 is a screened hybrid. A quadrupole coupling, as NMR sees it, is C_Q = eQV_zz/h, where V_zz is the largest principal value in size of the electric field gradient at the nucleus, with the atoms at rest and no spin. η is that tensor's asymmetry, from 0 to 1, and near 1 the sign of C_Q means little. Q is 2.85783 for ²H, −25.58 for ¹⁷O, 772 for ¹¹⁵In, 107 for ⁷¹Ga and 122 for ⁶⁷Zn, in mb (Pyykkö, Mol. Phys. 116, 1328, 2018), the last good to 8%. The cores are frozen, so their polarisation is left out. The atoms described are any H, any hydroxyl's O, the nearest metal to any H on metal and, where electrons are trapped, the nearby metal or pair of metals whose spheres gain most s electrons in r²SCAN. Beside an H, those must also match the metals that hold the electrons in our DFT code. If that leaves no O or no metal, the most changed one is added, which is that within 4 Å whose 1s level the defect moves most, up or down. In, Ga and Zn count as bonded to O within 2.65, 2.35 and 2.5 Å, and to H within 2.45, 2.2 and 2.25, and H to O within 1.3. Against PySCF's r²SCAN with all electrons in 11 small molecules, the gradients at In, Ga and Zn were on average 10 to 12% too small with the usual potentials, and 2 to 4% with semicore ones, which free the next s and p shells. With either they were about 4% too small at O, and 3% too large at H. In four cells of amorphous InGaZnO₄, semicore potentials raised In's by 10%, Ga's by 9% and Zn's by 4%. No value here is corrected for that. In five defects' cells with the usual potentials, a cutoff of 600 eV or four k-points moved an element's in r²SCAN by under 1% on average. No larger cell was tried, and no second code has repeated a film. Against seven measured couplings of Zn, Ga and O in crystalline oxides and hydroxides, r²SCAN's median miss was 20%, which misses our bar of 15%, LAK's 20% and HSE06's 18%. r²SCAN's were 20 to 26% too small at three Ga, 43% at the one Zn, and up to 17% too large at three O. With semicore potentials, which we tried afterwards, its median miss was 18%. We found none at In or H, or in a film. Sites with no such form, which can be most of them, give no value. Two sites that lead to one form count once, and a quantity is over those that have it in all its methods. The methods share their atoms, so they can agree on a difference that is only the sample's scatter."], "members": [{"member": "In:Ga:Zn = 5:0:1, cooled at 30 K/ps", "note": "Over 13 values, with a standard error of about 0.34. In 10, the form is shallow in r²SCAN, and may ionise in a larger cell. In 3, the form lies over another that a wider search found at its site. In 13, the form is of a sort that in HSE06 is almost never as stable as charge +1, except in Ga-rich films with no In. In 4, the form relaxes to another structure in HSE06.", "r²SCAN": 3.06, "LAK": 2.83, "HSE06": 3.26}, {"member": "In:Ga:Zn = 4:1:1, cooled at 10 K/ps", "note": "Over 23 values, with a standard error of about 0.30. In 16, the form is shallow in r²SCAN, and may ionise in a larger cell. In 23, the form is of a sort that in HSE06 is almost never as stable as charge +1, except in Ga-rich films with no In. In 2, the form relaxes to another structure in HSE06. In 13, the form lies over another that a wider search found at its site. In 6, the form leaves a lasting rearrangement of the film.", "r²SCAN": 3.78, "LAK": 3.53, "HSE06": 3.97}, {"member": "In:Ga:Zn = 3:2:1, cooled at 10 K/ps", "note": "Over 32 values, with a standard error of about 0.23. In 22, the form is shallow in r²SCAN, and may ionise in a larger cell. In 14, the form lies over another that a wider search found at its site. In 32, the form is of a sort that in HSE06 is almost never as stable as charge +1, except in Ga-rich films with no In. In 9, the form leaves a lasting rearrangement of the film.", "r²SCAN": 3.89, "LAK": 3.66, "HSE06": 4.11}, {"member": "In:Ga:Zn = 2:3:1, cooled at 10 K/ps", "note": "Over 30 values, with a standard error of about 0.24. In 14, the form is shallow in r²SCAN, and may ionise in a larger cell. In 14, the form lies over another that a wider search found at its site. In 30, the form is of a sort that in HSE06 is almost never as stable as charge +1, except in Ga-rich films with no In. In 5, the form leaves a lasting rearrangement of the film. In 1, the form relaxes to another structure in HSE06.", "r²SCAN": 4.02, "LAK": 3.79, "HSE06": 4.19}, {"member": "In:Ga:Zn = 1:4:1, cooled at 10 K/ps", "note": "Over 26 values, with a standard error of about 0.28. In 13, the form lies over another that a wider search found at its site. In 26, the form is of a sort that in HSE06 is almost never as stable as charge +1, except in Ga-rich films with no In. In 4, the form leaves a lasting rearrangement of the film. In 6, the form is shallow in r²SCAN, and may ionise in a larger cell.", "r²SCAN": 4.5, "LAK": 4.24, "HSE06": 4.66}, {"member": "In:Ga:Zn = 0:5:1, cooled at 10 K/ps", "note": "Over 27 values, with a standard error of about 0.21. In 27, the form is of a sort that in HSE06 is almost never as stable as charge +1, except in Ga-rich films with no In. In 9, the form lies over another that a wider search found at its site. In 2, the form leaves a lasting rearrangement of the film.", "r²SCAN": 4.88, "LAK": 4.58, "HSE06": 5.04}], "agreement": {"margin": 0.47, "all methods": {"on_each_member's_sign": {"agree": 6, "disagree": 0}, "on_each_pair's_order": {"agree": 10, "disagree": 0, "too_close_to_tell": 5}}, "LAK against r²SCAN": {"on_each_member's_sign": {"agree": 6, "disagree": 0}, "on_each_pair's_order": {"agree": 10, "disagree": 0, "too_close_to_tell": 5}, "mean_difference": -0.25, "mean_absolute_difference_as_percent_of_the_mean_size": 6.2, "mean_absolute_difference_in_changes_between_members_as_percent_of_their_mean_size": 4.0}, "HSE06 against r²SCAN": {"on_each_member's_sign": {"agree": 6, "disagree": 0}, "on_each_pair's_order": {"agree": 10, "disagree": 0, "too_close_to_tell": 5}, "mean_difference": 0.183, "mean_absolute_difference_as_percent_of_the_mean_size": 4.6, "mean_absolute_difference_in_changes_between_members_as_percent_of_their_mean_size": 3.9}}}, {"quantity": "the mean over a film of the size of ⁶⁷Zn's C_Q at the nearest metal to an H on metal at charge −1 (with two electrons trapped on metals), in MHz", "methods_and_checks": ["Plane-wave PAW DFT in VASP 6.6.1, with the potentials In_d, Ga_d_GW, Zn, O and H, at 450 eV, in a periodic amorphous cell of about 72 metal atoms, made self-consistent at the one k-point (¼, ¼, ¼). Each run begins with a rough one in PBEsol, which in a charged cell gives a BRMIX warning, as it starts from neutral atoms. Every run is a single point at a structure that r²SCAN relaxed in our DFT code, in a cell that a learned potential had quenched. A defect's structure is a minimum from a search about one site. It needn't be the lowest there, nor its charge the stable one. The cell has one defect for about 100 O, and a uniform background cancels any charge. Its O are matched to the perfect film's by the least movement, which also names any vacant site, and a distance from the defect is from the nearest of that site and its H. r²SCAN and LAK are meta-GGAs, and HSE06 is a screened hybrid. A quadrupole coupling, as NMR sees it, is C_Q = eQV_zz/h, where V_zz is the largest principal value in size of the electric field gradient at the nucleus, with the atoms at rest and no spin. η is that tensor's asymmetry, from 0 to 1, and near 1 the sign of C_Q means little. Q is 2.85783 for ²H, −25.58 for ¹⁷O, 772 for ¹¹⁵In, 107 for ⁷¹Ga and 122 for ⁶⁷Zn, in mb (Pyykkö, Mol. Phys. 116, 1328, 2018), the last good to 8%. The cores are frozen, so their polarisation is left out. The atoms described are any H, any hydroxyl's O, the nearest metal to any H on metal and, where electrons are trapped, the nearby metal or pair of metals whose spheres gain most s electrons in r²SCAN. Beside an H, those must also match the metals that hold the electrons in our DFT code. If that leaves no O or no metal, the most changed one is added, which is that within 4 Å whose 1s level the defect moves most, up or down. In, Ga and Zn count as bonded to O within 2.65, 2.35 and 2.5 Å, and to H within 2.45, 2.2 and 2.25, and H to O within 1.3. Against PySCF's r²SCAN with all electrons in 11 small molecules, the gradients at In, Ga and Zn were on average 10 to 12% too small with the usual potentials, and 2 to 4% with semicore ones, which free the next s and p shells. With either they were about 4% too small at O, and 3% too large at H. In four cells of amorphous InGaZnO₄, semicore potentials raised In's by 10%, Ga's by 9% and Zn's by 4%. No value here is corrected for that. In five defects' cells with the usual potentials, a cutoff of 600 eV or four k-points moved an element's in r²SCAN by under 1% on average. No larger cell was tried, and no second code has repeated a film. Against seven measured couplings of Zn, Ga and O in crystalline oxides and hydroxides, r²SCAN's median miss was 20%, which misses our bar of 15%, LAK's 20% and HSE06's 18%. r²SCAN's were 20 to 26% too small at three Ga, 43% at the one Zn, and up to 17% too large at three O. With semicore potentials, which we tried afterwards, its median miss was 18%. We found none at In or H, or in a film. Sites with no such form, which can be most of them, give no value. Two sites that lead to one form count once, and a quantity is over those that have it in all its methods. The methods share their atoms, so they can agree on a difference that is only the sample's scatter."], "members": [{"member": "In:Ga:Zn = 4:1:1, cooled at 10 K/ps", "note": "Over 6 values, with a standard error of about 2.2. In 4, the form is shallow in r²SCAN, and may ionise in a larger cell. In 1, the form leaves a lasting rearrangement of the film. In 4, the form lies over another that a wider search found at its site. In 6, the form is of a sort that in HSE06 is almost never as stable as charge +1, except in Ga-rich films with no In.", "r²SCAN": 23.2, "LAK": 23.6, "HSE06": 23.9}, {"member": "In:Ga:Zn = 3:2:1, cooled at 10 K/ps", "note": "Over 4 values, with a standard error of about 4.7. In 4, the form is of a sort that in HSE06 is almost never as stable as charge +1, except in Ga-rich films with no In. In 3, the form is shallow in r²SCAN, and may ionise in a larger cell. In 2, the form lies over another that a wider search found at its site. In 1, the form leaves a lasting rearrangement of the film.", "r²SCAN": 16.9, "LAK": 17.3, "HSE06": 17.3}, {"member": "In:Ga:Zn = 2:3:1, cooled at 10 K/ps", "note": "Over 4 values, with a standard error of about 7.7. In 4, the form is of a sort that in HSE06 is almost never as stable as charge +1, except in Ga-rich films with no In. In 2, the form is shallow in r²SCAN, and may ionise in a larger cell. In 1, the form lies over another that a wider search found at its site. In 1, the form leaves a lasting rearrangement of the film.", "r²SCAN": 30.1, "LAK": 30.8, "HSE06": 30.9}, {"member": "In:Ga:Zn = 1:4:1, cooled at 10 K/ps", "note": "Over 6 values, with a standard error of about 4.6. In 2, the form is shallow in r²SCAN, and may ionise in a larger cell. In 4, the form lies over another that a wider search found at its site. In 6, the form is of a sort that in HSE06 is almost never as stable as charge +1, except in Ga-rich films with no In. In 1, the form leaves a lasting rearrangement of the film.", "r²SCAN": 21.2, "LAK": 21.6, "HSE06": 21.8}, {"member": "In:Ga:Zn = 0:5:1, cooled at 10 K/ps", "note": "Over 4 values, with a standard error of about 3.5. In 2, the form lies over another that a wider search found at its site. In 4, the form is of a sort that in HSE06 is almost never as stable as charge +1, except in Ga-rich films with no In.", "r²SCAN": 21.9, "LAK": 22.4, "HSE06": 22.7}], "agreement": {"margin": 10.9, "all methods": {"on_each_member's_sign": {"agree": 5, "disagree": 0}, "on_each_pair's_order": {"agree": 1, "disagree": 0, "too_close_to_tell": 9}}, "LAK against r²SCAN": {"on_each_member's_sign": {"agree": 5, "disagree": 0}, "on_each_pair's_order": {"agree": 1, "disagree": 0, "too_close_to_tell": 9}, "mean_difference": 0.48, "mean_absolute_difference_as_percent_of_the_mean_size": 2.1, "mean_absolute_difference_in_changes_between_members_as_percent_of_their_mean_size": null}, "HSE06 against r²SCAN": {"on_each_member's_sign": {"agree": 5, "disagree": 0}, "on_each_pair's_order": {"agree": 1, "disagree": 0, "too_close_to_tell": 9}, "mean_difference": 0.66, "mean_absolute_difference_as_percent_of_the_mean_size": 2.9, "mean_absolute_difference_in_changes_between_members_as_percent_of_their_mean_size": null}}}, {"quantity": "the mean over a film of the size of ⁷¹Ga's C_Q at a metal with a share of the trapped electrons at charge −1 (with two electrons trapped on metals), in MHz", "methods_and_checks": ["Plane-wave PAW DFT in VASP 6.6.1, with the potentials In_d, Ga_d_GW, Zn, O and H, at 450 eV, in a periodic amorphous cell of about 72 metal atoms, made self-consistent at the one k-point (¼, ¼, ¼). Each run begins with a rough one in PBEsol, which in a charged cell gives a BRMIX warning, as it starts from neutral atoms. Every run is a single point at a structure that r²SCAN relaxed in our DFT code, in a cell that a learned potential had quenched. A defect's structure is a minimum from a search about one site. It needn't be the lowest there, nor its charge the stable one. The cell has one defect for about 100 O, and a uniform background cancels any charge. Its O are matched to the perfect film's by the least movement, which also names any vacant site, and a distance from the defect is from the nearest of that site and its H. r²SCAN and LAK are meta-GGAs, and HSE06 is a screened hybrid. A quadrupole coupling, as NMR sees it, is C_Q = eQV_zz/h, where V_zz is the largest principal value in size of the electric field gradient at the nucleus, with the atoms at rest and no spin. η is that tensor's asymmetry, from 0 to 1, and near 1 the sign of C_Q means little. Q is 2.85783 for ²H, −25.58 for ¹⁷O, 772 for ¹¹⁵In, 107 for ⁷¹Ga and 122 for ⁶⁷Zn, in mb (Pyykkö, Mol. Phys. 116, 1328, 2018), the last good to 8%. The cores are frozen, so their polarisation is left out. The atoms described are any H, any hydroxyl's O, the nearest metal to any H on metal and, where electrons are trapped, the nearby metal or pair of metals whose spheres gain most s electrons in r²SCAN. Beside an H, those must also match the metals that hold the electrons in our DFT code. If that leaves no O or no metal, the most changed one is added, which is that within 4 Å whose 1s level the defect moves most, up or down. In, Ga and Zn count as bonded to O within 2.65, 2.35 and 2.5 Å, and to H within 2.45, 2.2 and 2.25, and H to O within 1.3. Against PySCF's r²SCAN with all electrons in 11 small molecules, the gradients at In, Ga and Zn were on average 10 to 12% too small with the usual potentials, and 2 to 4% with semicore ones, which free the next s and p shells. With either they were about 4% too small at O, and 3% too large at H. In four cells of amorphous InGaZnO₄, semicore potentials raised In's by 10%, Ga's by 9% and Zn's by 4%. No value here is corrected for that. In five defects' cells with the usual potentials, a cutoff of 600 eV or four k-points moved an element's in r²SCAN by under 1% on average. No larger cell was tried, and no second code has repeated a film. Against seven measured couplings of Zn, Ga and O in crystalline oxides and hydroxides, r²SCAN's median miss was 20%, which misses our bar of 15%, LAK's 20% and HSE06's 18%. r²SCAN's were 20 to 26% too small at three Ga, 43% at the one Zn, and up to 17% too large at three O. With semicore potentials, which we tried afterwards, its median miss was 18%. We found none at In or H, or in a film. Sites with no such form, which can be most of them, give no value. Two sites that lead to one form count once, and a quantity is over those that have it in all its methods. The methods share their atoms, so they can agree on a difference that is only the sample's scatter."], "members": [{"member": "In:Ga:Zn = 4:1:1, cooled at 10 K/ps", "note": "Over 9 values, with a standard error of about 2.0. In 5, the form is shallow in r²SCAN, and may ionise in a larger cell. In 9, the form is of a sort that in HSE06 is almost never as stable as charge +1, except in Ga-rich films with no In. In 1, the form relaxes to another structure in HSE06. In 5, the form lies over another that a wider search found at its site. In 3, the form leaves a lasting rearrangement of the film.", "r²SCAN": 16.1, "LAK": 16.7, "HSE06": 16.5}, {"member": "In:Ga:Zn = 3:2:1, cooled at 10 K/ps", "note": "Over 18 values, with a standard error of about 2.8. In 10, the form is shallow in r²SCAN, and may ionise in a larger cell. In 6, the form lies over another that a wider search found at its site. In 18, the form is of a sort that in HSE06 is almost never as stable as charge +1, except in Ga-rich films with no In. In 7, the form leaves a lasting rearrangement of the film.", "r²SCAN": 23.2, "LAK": 24.2, "HSE06": 24.1}, {"member": "In:Ga:Zn = 2:3:1, cooled at 10 K/ps", "note": "Over 24 values, with a standard error of about 1.6. In 10, the form is shallow in r²SCAN, and may ionise in a larger cell. In 13, the form lies over another that a wider search found at its site. In 24, the form is of a sort that in HSE06 is almost never as stable as charge +1, except in Ga-rich films with no In. In 2, the form leaves a lasting rearrangement of the film. In 1, the form relaxes to another structure in HSE06.", "r²SCAN": 20.7, "LAK": 21.9, "HSE06": 21.7}, {"member": "In:Ga:Zn = 1:4:1, cooled at 10 K/ps", "note": "Over 31 values, with a standard error of about 1.7. In 13, the form lies over another that a wider search found at its site. In 31, the form is of a sort that in HSE06 is almost never as stable as charge +1, except in Ga-rich films with no In. In 5, the form leaves a lasting rearrangement of the film. In 5, the form is shallow in r²SCAN, and may ionise in a larger cell.", "r²SCAN": 24.5, "LAK": 25.8, "HSE06": 25.5}, {"member": "In:Ga:Zn = 0:5:1, cooled at 10 K/ps", "note": "Over 52 values, with a standard error of about 0.8. In 52, the form is of a sort that in HSE06 is almost never as stable as charge +1, except in Ga-rich films with no In. In 16, the form lies over another that a wider search found at its site. In 4, the form leaves a lasting rearrangement of the film.", "r²SCAN": 24.0, "LAK": 25.1, "HSE06": 24.9}], "agreement": {"margin": 3.9, "all methods": {"on_each_member's_sign": {"agree": 5, "disagree": 0}, "on_each_pair's_order": {"agree": 4, "disagree": 0, "too_close_to_tell": 6}}, "LAK against r²SCAN": {"on_each_member's_sign": {"agree": 5, "disagree": 0}, "on_each_pair's_order": {"agree": 4, "disagree": 0, "too_close_to_tell": 6}, "mean_difference": 1.04, "mean_absolute_difference_as_percent_of_the_mean_size": 4.8, "mean_absolute_difference_in_changes_between_members_as_percent_of_their_mean_size": 8.0}, "HSE06 against r²SCAN": {"on_each_member's_sign": {"agree": 5, "disagree": 0}, "on_each_pair's_order": {"agree": 4, "disagree": 0, "too_close_to_tell": 6}, "mean_difference": 0.84, "mean_absolute_difference_as_percent_of_the_mean_size": 3.9, "mean_absolute_difference_in_changes_between_members_as_percent_of_their_mean_size": 6.5}}}, {"quantity": "the mean over a film of the size of ⁷¹Ga's C_Q at the nearest metal to an H on metal at charge +1, in MHz", "methods_and_checks": ["Plane-wave PAW DFT in VASP 6.6.1, with the potentials In_d, Ga_d_GW, Zn, O and H, at 450 eV, in a periodic amorphous cell of about 72 metal atoms, made self-consistent at the one k-point (¼, ¼, ¼). Each run begins with a rough one in PBEsol, which in a charged cell gives a BRMIX warning, as it starts from neutral atoms. Every run is a single point at a structure that r²SCAN relaxed in our DFT code, in a cell that a learned potential had quenched. A defect's structure is a minimum from a search about one site. It needn't be the lowest there, nor its charge the stable one. The cell has one defect for about 100 O, and a uniform background cancels any charge. Its O are matched to the perfect film's by the least movement, which also names any vacant site, and a distance from the defect is from the nearest of that site and its H. r²SCAN and LAK are meta-GGAs, and HSE06 is a screened hybrid. A quadrupole coupling, as NMR sees it, is C_Q = eQV_zz/h, where V_zz is the largest principal value in size of the electric field gradient at the nucleus, with the atoms at rest and no spin. η is that tensor's asymmetry, from 0 to 1, and near 1 the sign of C_Q means little. Q is 2.85783 for ²H, −25.58 for ¹⁷O, 772 for ¹¹⁵In, 107 for ⁷¹Ga and 122 for ⁶⁷Zn, in mb (Pyykkö, Mol. Phys. 116, 1328, 2018), the last good to 8%. The cores are frozen, so their polarisation is left out. The atoms described are any H, any hydroxyl's O, the nearest metal to any H on metal and, where electrons are trapped, the nearby metal or pair of metals whose spheres gain most s electrons in r²SCAN. Beside an H, those must also match the metals that hold the electrons in our DFT code. If that leaves no O or no metal, the most changed one is added, which is that within 4 Å whose 1s level the defect moves most, up or down. In, Ga and Zn count as bonded to O within 2.65, 2.35 and 2.5 Å, and to H within 2.45, 2.2 and 2.25, and H to O within 1.3. Against PySCF's r²SCAN with all electrons in 11 small molecules, the gradients at In, Ga and Zn were on average 10 to 12% too small with the usual potentials, and 2 to 4% with semicore ones, which free the next s and p shells. With either they were about 4% too small at O, and 3% too large at H. In four cells of amorphous InGaZnO₄, semicore potentials raised In's by 10%, Ga's by 9% and Zn's by 4%. No value here is corrected for that. In five defects' cells with the usual potentials, a cutoff of 600 eV or four k-points moved an element's in r²SCAN by under 1% on average. No larger cell was tried, and no second code has repeated a film. Against seven measured couplings of Zn, Ga and O in crystalline oxides and hydroxides, r²SCAN's median miss was 20%, which misses our bar of 15%, LAK's 20% and HSE06's 18%. r²SCAN's were 20 to 26% too small at three Ga, 43% at the one Zn, and up to 17% too large at three O. With semicore potentials, which we tried afterwards, its median miss was 18%. We found none at In or H, or in a film. Sites with no such form, which can be most of them, give no value. Two sites that lead to one form count once, and a quantity is over those that have it in all its methods. The methods share their atoms, so they can agree on a difference that is only the sample's scatter."], "members": [{"member": "In:Ga:Zn = 4:1:1, cooled at 10 K/ps", "note": "Over 6 values, with a standard error of about 3.4. In 1, the form lies over another that a wider search found at its site.", "r²SCAN": 17.4, "LAK": 17.5, "HSE06": 18.0}, {"member": "In:Ga:Zn = 3:2:1, cooled at 10 K/ps", "note": "Over 13 values, with a standard error of about 1.8. In 3, the form leaves a lasting rearrangement of the film. In 2, the form lies over another that a wider search found at its site.", "r²SCAN": 17.3, "LAK": 17.3, "HSE06": 17.9}, {"member": "In:Ga:Zn = 2:3:1, cooled at 10 K/ps", "note": "Over 20 values, with a standard error of about 1.7. In 7, the form leaves a lasting rearrangement of the film.", "r²SCAN": 18.9, "LAK": 18.9, "HSE06": 19.5}, {"member": "In:Ga:Zn = 1:4:1, cooled at 10 K/ps", "note": "Over 21 values, with a standard error of about 1.1.", "r²SCAN": 21.2, "LAK": 21.2, "HSE06": 22.0}, {"member": "In:Ga:Zn = 0:5:1, cooled at 10 K/ps", "note": "Over 24 values, with a standard error of about 1.3. In 7, the form leaves a lasting rearrangement of the film.", "r²SCAN": 21.0, "LAK": 21.0, "HSE06": 21.7}], "agreement": {"margin": 4.8, "all methods": {"on_each_member's_sign": {"agree": 5, "disagree": 0}, "on_each_pair's_order": {"agree": 0, "disagree": 0, "too_close_to_tell": 10}}, "LAK against r²SCAN": {"on_each_member's_sign": {"agree": 5, "disagree": 0}, "on_each_pair's_order": {"agree": 0, "disagree": 0, "too_close_to_tell": 10}, "mean_difference": 0.02, "mean_absolute_difference_as_percent_of_the_mean_size": 0.1, "mean_absolute_difference_in_changes_between_members_as_percent_of_their_mean_size": null}, "HSE06 against r²SCAN": {"on_each_member's_sign": {"agree": 5, "disagree": 0}, "on_each_pair's_order": {"agree": 0, "disagree": 0, "too_close_to_tell": 10}, "mean_difference": 0.66, "mean_absolute_difference_as_percent_of_the_mean_size": 3.4, "mean_absolute_difference_in_changes_between_members_as_percent_of_their_mean_size": null}}}, {"quantity": "the mean over a film of the size of ⁷¹Ga's C_Q at the nearest metal to an H on metal at charge −1 (with two electrons trapped on metals), in MHz", "methods_and_checks": ["Plane-wave PAW DFT in VASP 6.6.1, with the potentials In_d, Ga_d_GW, Zn, O and H, at 450 eV, in a periodic amorphous cell of about 72 metal atoms, made self-consistent at the one k-point (¼, ¼, ¼). Each run begins with a rough one in PBEsol, which in a charged cell gives a BRMIX warning, as it starts from neutral atoms. Every run is a single point at a structure that r²SCAN relaxed in our DFT code, in a cell that a learned potential had quenched. A defect's structure is a minimum from a search about one site. It needn't be the lowest there, nor its charge the stable one. The cell has one defect for about 100 O, and a uniform background cancels any charge. Its O are matched to the perfect film's by the least movement, which also names any vacant site, and a distance from the defect is from the nearest of that site and its H. r²SCAN and LAK are meta-GGAs, and HSE06 is a screened hybrid. A quadrupole coupling, as NMR sees it, is C_Q = eQV_zz/h, where V_zz is the largest principal value in size of the electric field gradient at the nucleus, with the atoms at rest and no spin. η is that tensor's asymmetry, from 0 to 1, and near 1 the sign of C_Q means little. Q is 2.85783 for ²H, −25.58 for ¹⁷O, 772 for ¹¹⁵In, 107 for ⁷¹Ga and 122 for ⁶⁷Zn, in mb (Pyykkö, Mol. Phys. 116, 1328, 2018), the last good to 8%. The cores are frozen, so their polarisation is left out. The atoms described are any H, any hydroxyl's O, the nearest metal to any H on metal and, where electrons are trapped, the nearby metal or pair of metals whose spheres gain most s electrons in r²SCAN. Beside an H, those must also match the metals that hold the electrons in our DFT code. If that leaves no O or no metal, the most changed one is added, which is that within 4 Å whose 1s level the defect moves most, up or down. In, Ga and Zn count as bonded to O within 2.65, 2.35 and 2.5 Å, and to H within 2.45, 2.2 and 2.25, and H to O within 1.3. Against PySCF's r²SCAN with all electrons in 11 small molecules, the gradients at In, Ga and Zn were on average 10 to 12% too small with the usual potentials, and 2 to 4% with semicore ones, which free the next s and p shells. With either they were about 4% too small at O, and 3% too large at H. In four cells of amorphous InGaZnO₄, semicore potentials raised In's by 10%, Ga's by 9% and Zn's by 4%. No value here is corrected for that. In five defects' cells with the usual potentials, a cutoff of 600 eV or four k-points moved an element's in r²SCAN by under 1% on average. No larger cell was tried, and no second code has repeated a film. Against seven measured couplings of Zn, Ga and O in crystalline oxides and hydroxides, r²SCAN's median miss was 20%, which misses our bar of 15%, LAK's 20% and HSE06's 18%. r²SCAN's were 20 to 26% too small at three Ga, 43% at the one Zn, and up to 17% too large at three O. With semicore potentials, which we tried afterwards, its median miss was 18%. We found none at In or H, or in a film. Sites with no such form, which can be most of them, give no value. Two sites that lead to one form count once, and a quantity is over those that have it in all its methods. The methods share their atoms, so they can agree on a difference that is only the sample's scatter."], "members": [{"member": "In:Ga:Zn = 4:1:1, cooled at 10 K/ps", "note": "Over 4 values, with a standard error of about 5.0. In 3, the form is shallow in r²SCAN, and may ionise in a larger cell. In 4, the form is of a sort that in HSE06 is almost never as stable as charge +1, except in Ga-rich films with no In. In 1, the form relaxes to another structure in HSE06. In 1, the form lies over another that a wider search found at its site.", "r²SCAN": 16.5, "LAK": 16.6, "HSE06": 17.1}, {"member": "In:Ga:Zn = 3:2:1, cooled at 10 K/ps", "note": "Over 15 values, with a standard error of about 2.0. In 11, the form is shallow in r²SCAN, and may ionise in a larger cell. In 7, the form lies over another that a wider search found at its site. In 15, the form is of a sort that in HSE06 is almost never as stable as charge +1, except in Ga-rich films with no In. In 4, the form leaves a lasting rearrangement of the film.", "r²SCAN": 21.6, "LAK": 21.7, "HSE06": 22.3}, {"member": "In:Ga:Zn = 2:3:1, cooled at 10 K/ps", "note": "Over 21 values, with a standard error of about 1.9. In 12, the form is shallow in r²SCAN, and may ionise in a larger cell. In 12, the form lies over another that a wider search found at its site. In 21, the form is of a sort that in HSE06 is almost never as stable as charge +1, except in Ga-rich films with no In. In 4, the form leaves a lasting rearrangement of the film. In 1, the form relaxes to another structure in HSE06.", "r²SCAN": 21.7, "LAK": 21.7, "HSE06": 22.3}, {"member": "In:Ga:Zn = 1:4:1, cooled at 10 K/ps", "note": "Over 19 values, with a standard error of about 2.0. In 8, the form lies over another that a wider search found at its site. In 19, the form is of a sort that in HSE06 is almost never as stable as charge +1, except in Ga-rich films with no In. In 3, the form leaves a lasting rearrangement of the film. In 3, the form is shallow in r²SCAN, and may ionise in a larger cell.", "r²SCAN": 23.0, "LAK": 23.0, "HSE06": 23.5}, {"member": "In:Ga:Zn = 0:5:1, cooled at 10 K/ps", "note": "Over 21 values, with a standard error of about 1.7. In 21, the form is of a sort that in HSE06 is almost never as stable as charge +1, except in Ga-rich films with no In. In 6, the form lies over another that a wider search found at its site. In 2, the form leaves a lasting rearrangement of the film.", "r²SCAN": 21.2, "LAK": 21.3, "HSE06": 21.8}], "agreement": {"margin": 7.1, "all methods": {"on_each_member's_sign": {"agree": 5, "disagree": 0}, "on_each_pair's_order": {"agree": 0, "disagree": 0, "too_close_to_tell": 10}}, "LAK against r²SCAN": {"on_each_member's_sign": {"agree": 5, "disagree": 0}, "on_each_pair's_order": {"agree": 0, "disagree": 0, "too_close_to_tell": 10}, "mean_difference": 0.06, "mean_absolute_difference_as_percent_of_the_mean_size": 0.3, "mean_absolute_difference_in_changes_between_members_as_percent_of_their_mean_size": null}, "HSE06 against r²SCAN": {"on_each_member's_sign": {"agree": 5, "disagree": 0}, "on_each_pair's_order": {"agree": 0, "disagree": 0, "too_close_to_tell": 10}, "mean_difference": 0.6, "mean_absolute_difference_as_percent_of_the_mean_size": 2.9, "mean_absolute_difference_in_changes_between_members_as_percent_of_their_mean_size": null}}}]}